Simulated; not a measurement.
{"formula": "Cr2MnFeN", "space_group": "P4/mmm", "property": "magnetocrystalline anisotropy and orbital moments", "method": {"name": "r²SCAN with spin–orbit coupling, in the projected form, by second variation, summed by tetrahedra, without the spins' canting", "program": "dft", "known_error": "On 20 ferromagnetic metals in our tests, given their measured structures and orders, it had the measured easy direction for 16 and the anisotropy constant within a factor of two for 10, but another order can reverse its sign. r²SCAN has no unique form for spins that can tilt. On 60 random magnets with small cells, in the DFT code but with smearing, older PAW data and coarser k-meshes, the spin–orbit part in its multicollinear form, which we trust less, differed from the projected form's by a median of 21%, and had the other sign for 6."}, "notes": ["In the calculated order, spins are opposed in all of the Cr–Fe pairs at 2.73 Å and in all of the Cr–Mn pairs at 2.73 Å. The real crystal's pattern can be another.", "The anisotropy is for 0 K, and includes the dipolar energy. We haven't tested the orbital moments against measurements.", "The remaining notes are on the crystal's structure and ground state.", "r²SCAN can give a metal moments that are too large, or that the real one lacks, and can choose the wrong order.", "r²SCAN puts the magnetic metals Cr, Fe and Co too low in energy beside many of their compounds, so this crystal's energy above the hull may be too high."], "values": {"anisotropy_constant_MJ_per_m3": 1.22, "anisotropy_energy_meV_per_magnetic_atom": 0.11, "easy_axis": "c", "direction_is_clear_of_the_k_point_error": true, "spin_magnetisation_T": 0.17, "orbital_moments_μB": {"spins along c": {"Cr": 0.003, "Mn": 0.014, "Fe": 0.044}, "spins along a": {"Cr": -0.005, "Mn": 0.01, "Fe": 0.027}}}, "structure": {"cell": {"a": 3.871, "c": 3.862}, "sites": [["Cr", "2e", 0, 0.5, 0.5], ["Mn", "1a", 0, 0, 0], ["Fe", "1c", 0.5, 0.5, 0], ["N", "1d", 0.5, 0.5, 0.5]], "relaxed_in": "r²SCAN", "starting_structure": "a calculated one from the Alexandria database"}, "ground_state": {"method": "r²SCAN", "program": "dft", "energy_above_hull_meV_per_atom": 163, "magnetic_order": "ferrimagnetic"}, "notes_on_the_results": {"notes": ["Spin–orbit coupling is added to the collinear state by second variation. In r²SCAN the spin moments within atomic spheres are Cr −2.05, Mn 3.77, Fe 1.92, N 0.17 μB. The magnetic atoms are taken to be those of Cr, Mn and Fe.", "The easy axis is c. Spins at right angles to it, along a, cost 0.110 meV per magnetic atom more, so K = 1.22 MJ/m³, to within about 0.02 from the k-points and how they are summed.", "In meV per magnetic atom, the energy along a less that along c is made of +0.184 from spin–orbit coupling in second variation with smearing, +0.004 from removing the smearing and −0.078 from the dipolar fields between the atoms (without a sample's shape). Half the change in each element's spin–orbit energy is Cr +0.068, Mn −0.004, Fe +0.119, N −0.001. That splits what two elements cause together equally between them, and would add up to the first part if second order were exact.", "Orbital moments are means over a site's atoms, projected on orthogonalised (Löwdin) atomic orbitals, in second variation, and positive where parallel to the atom's spin.", "The anisotropy field 2|K|/M would be 18.1 T and the hardness 7.30, but no field, magnetic hardness or energy product is given as a value where μ₀M is under 0.2 T.", "The dipolar part is summed over the spin density of the run without spin–orbit coupling. It leaves out each atom's field on itself, taking an atom to be all the points that lie nearest to it. With touching spheres as the atoms, it would be −0.071 meV per magnetic atom, in place of −0.078.", "In its projected form, r²SCAN sees the spin density only along the direction that is being tested, so a tilt of the spins away from that direction has no exchange field. Symmetry lets the spins cant when they lie along some of these directions. The projected form leaves out the energy of that canting, which can exceed the whole anisotropy, and reverse its sign.", "The finest k-mesh has 5,488 points. The directions' energies are summed on it by tetrahedra, which have no smearing but converge more slowly with the k-mesh. The density, the spin and orbital moments and the elements' shares have a Gaussian smearing of 0.1 eV. The PAW data and the cutoff, of 561 eV, are the defaults of the DFT code."]}, "run_times": {"this_property": ["r²SCAN single point (5 atoms, 686 k-points, spin-polarised): 19 s on 4 vCPUs (Intel Xeon).", "NumPy and SciPy, dipolar sum over the spin density: 2 s on 4 vCPUs (Intel Xeon).", "r²SCAN single point with force-theorem magnetic anisotropy, continued from the converged state (5 atoms, 686 k-points, 5,488-point k-mesh for the non-self-consistent bands, spin-polarised): 2.0 min on 4 vCPUs (Intel Xeon).", "Together these used 9.5 vCPU-minutes."]}}